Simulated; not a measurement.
{"formula": "AuRhS2", "space_group": "C2/c", "property": "orbital make-up of the electronic states", "method": {"name": "r²SCAN, with Löwdin's projections of the states", "program": "our DFT code", "known_error": "In our tests on 61 crystals, our DFT code and VASP agreed within 0.05 eV on a centre and 1 point on a share nine times in ten, but another choice of orbitals often changes a share by 10 to 60% of itself, and typically moves a centre by 0.1 eV, or by 0.3 for an early metal's d and 0.7 for a metal's p."}, "notes": ["Our DFT code projects the states on free atoms' orbitals, made orthogonal by Löwdin's method, and our own script averages over energy, so counts and shares are approximate.", "A shell's centre is the mean energy of the middle 80% of its filled states, over all its element's atoms, and its marks are the means around their 10% and 90% points. Its count includes its share of the bonds, so a formally empty shell has one too.", "Energies are from the valence-band top, and states are counted down to −12 eV, or −17 for S 3p. A shell may have gaps between its marks, so its centre is a mean and needn't be a level. Weight in a distant band can pull a mark far out, and the centre too.", "The shares of the highest filled and the lowest empty state are means over any states that are degenerate with them. Those within 0.3 eV can differ, since a flatter band nearby can outweigh that state.", "The rest of the states lies in shells that aren't named, such as most elements' outer s, or in no orbital, as between the atoms. Most metals' empty p shells aren't projected on, so their neighbours' counts and shares take in part of that weight.", "These states are calculated without spin–orbit coupling, which would split Au 5d."], "caution": "The crystal's structure or ground state is in some doubt; see the notes after the results.", "values": {"filled_shells": {"Au 5d": {"electrons_per_atom": 9.6, "centre_eV": -3.46, "lower_mark_eV": -5.4, "upper_mark_eV": -2.0}, "Rh 4d": {"electrons_per_atom": 7.8, "centre_eV": -2.84, "lower_mark_eV": -5.8, "upper_mark_eV": -1.0}, "S 3p": {"electrons_per_atom": 4.5, "centre_eV": -4.16, "lower_mark_eV": -6.7, "upper_mark_eV": -1.0}}, "shares_within_0.3_eV_of_the_valence_band_top_percent": {"Au 5d": 34, "S 3p": 29, "Rh 4d": 21, "the rest": 16}, "shares_within_0.3_eV_of_the_conduction_band_bottom_percent": {"Rh 4d": 47, "S 3p": 21, "Au 5d": 5, "the rest": 28}, "shares_of_the_highest_filled_state_percent": {"Au 5d": 35, "S 3p": 31, "Rh 4d": 19, "the rest": 15}, "shares_of_the_lowest_empty_state_percent": {"Rh 4d": 50, "S 3p": 15, "Au 5d": 5, "the rest": 30}}, "structure": {"cell": {"a": 14.077, "b": 3.55, "c": 6.176, "beta": 106.69}, "sites": [["Au", "4a", 0, 0, 0], ["Rh", "4c", 0.25, 0.25, 0], ["S", "8f", 0.1614, 0.237, 0.6109]], "relaxed_in": "r²SCAN", "starting_structure": "a calculated one from the Alexandria database"}, "ground_state": {"method": "r²SCAN", "program": "our DFT code", "energy_above_hull_meV_per_atom": 70, "magnetic_order": "none"}, "notes_on_the_results": {"notes": ["The remaining notes are on the crystal's structure and ground state.", "The crystal lies 70 meV per atom above another structure of this formula, one from OQMD in space group R-3m.", "In r²SCAN, a gap as narrow as this crystal's is often half the real one, or less."]}, "run_times": {"this_property": ["Our DFT code, r²SCAN single point with density of states (8 atoms, 405 k-points, 2,560-point k-mesh for the density of states): 36 s on 16 vCPUs (Intel Xeon)."]}}